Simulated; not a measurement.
{"formula": "La(SH)S", "space_group": "P2_1/m", "property": "effective masses", "method": {"name": "r²SCAN without spin–orbit coupling or phonons, as the bare bands' conductivity masses, averaged over each edge's carriers at 300 K", "program": "The DFT code and BoltzTraP2 26.3.1", "known_error": "In our tests against HSE06 with spin–orbit coupling, r²SCAN's mean masses were 8% off for the electrons of 12 semiconductors and 13% off for the holes of nine, which were mostly too light."}, "notes": ["A carrier's mass is the harmonic mean over directions.", "The distance to the next band is the least at one k-point, among the states within 0.1 eV of the edge.", "Coordinates of k are in the reciprocal axes of the conventional cell.", "The remaining notes are on the crystal's structure and ground state.", "The gap in r²SCAN is typically 20 to 30% too narrow, by our tests."], "structure": {"cell": {"a": 5.568, "b": 4.491, "c": 7.571, "beta": 108.72}, "sites": [["La", "2e", 0.1724, 0.25, 0.3165], ["H", "2e", 0.5123, 0.25, 0.9269], ["S", "2e", 0.7261, 0.25, 0.4329], ["S", "2e", 0.7584, 0.25, 0.9395]], "relaxed_in": "r²SCAN", "starting_structure": "a calculated one, made by putting other elements into a structure from the Materials Project or the Crystallography Open Database and relaxing it with the learned potential PET-OMat"}, "values": {"electron_mass_mₑ": 2.3, "electron_masses_by_direction_mₑ": {"along [10−1]": 1.5, "at 19° from [101]": 2.0, "along b": 6.1}, "electron_density_of_states_mass_mₑ": 2.8, "effective_density_of_conduction_states_at_300_K_per_cm3": 1.2e+20, "conduction_bottom_at": "Γ", "distance_to_the_next_conduction_band_eV": 0.49, "hole_mass_mₑ": 0.85, "hole_masses_by_direction_mₑ": {"along a": 0.4, "along b": 1.0, "normal to the ab plane": 43}, "hole_density_of_states_mass_mₑ": 1.8, "effective_density_of_valence_states_at_300_K_per_cm3": 6e+19, "valence_top_at": "zone-boundary point k = (0, 0, 0.5)", "distance_to_the_next_valence_band_eV": 0.14}, "ground_state": {"method": "r²SCAN", "program": "dft", "energy_above_hull_meV_per_atom": 6, "magnetic_order": "none"}, "run_times": {"this_property": ["r²SCAN single point with band energies (8 atoms, 60 k-points, bands at 91 k-points): 13 s on 4 vCPUs (AMD EPYC).", "r²SCAN single point with band energies, 4 runs (8 atoms, 60 k-points): from 7 s (bands at 256 k-points) to 9 s (bands at 320 k-points) on 16 vCPUs (AMD EPYC), summing to 33 s.", "BoltzTraP2, band interpolation and Boltzmann transport (8 atoms, 5 bands, 595 irreducible k-points): 7 s on 4 vCPUs (Intel Xeon).", "Together these used 10 vCPU-minutes."]}}